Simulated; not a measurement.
{"formula": "Sc2NiCuC", "space_group": "P4/mmm", "property": "optical response and colour of a metal", "method": {"name": "r²SCAN", "program": "dft", "known_error": "In our tests on 21 metals, its reflectance near 633 nm missed the measured one by 4 percentage points in the median, but by 19 to 28 in copper, TiN and AuAl₂, and in an earlier test by 38 in VN."}, "notes": ["The spectrum is that of independent particles, without local fields or spin–orbit coupling. The free electrons' damping isn't calculated, but taken as 0.1 eV. The transitions between bands are smeared by 0.1 eV, and their lifetimes, which would smooth peaks and dips, are left out.", "A reflectance is a flat surface's at normal incidence, and the colour is that of its mirror reflection in daylight. They and ε are means over polarisations. The film is free-standing and has that mean ε, and the sunlight is AM1.5G. The sphere is far smaller than the wavelength, and a value for a range is a mean over photon energy. The dip is the lowest clear local minimum from 390 to 750 nm, and its place is only rough.", "r²SCAN puts the filled d bands of Cu too high, so any transitions from them begin too low, in a true metal by some tenths of an eV.", "The lowest plasmon is taken as the first energy at which ε₁ rises through zero with an ε₂ under 2, or under 5 if that zero is sharp. The strongest peak of energy loss can lie far higher. Over 8 eV ε₁ often grazes zero, so the plasmon can be many eV wide, and another zero could have counted. Its energy hasn't been tested against measurement."], "structure": {"cell": {"a": 4.515, "c": 3.617}, "sites": [["Sc", "2e", 0, 0.5, 0.5], ["Ni", "1a", 0, 0, 0], ["Cu", "1c", 0.5, 0.5, 0], ["C", "1b", 0, 0, 0.5]], "relaxed_in": "r²SCAN", "starting_structure": "a calculated one from the Alexandria database"}, "values": {"unscreened_plasma_energy_of_free_electrons_eV": 4.46, "least_unscreened_plasma_energy_over_polarisations_eV": 4.1, "polarisation_of_plasmon_and_onset": "along c", "lowest_plasmon_eV": 14.28, "interband_onset_eV": null, "reflectance_percent": {"450 nm": 42, "550 nm": 50, "633 nm": 46, "650 nm": 45}, "permittivity_at_633_nm": {"ε1": 3.0, "ε2": 15}, "dip_in_reflectance": {"wavelength_nm": 680, "reflectance_percent": 44}, "interband_ε2": {"0.5 eV": 25, "0.75 eV": 24, "1 eV": 21, "1.25 eV": 15, "1.5 eV": 13, "2 eV": 15, "3 eV": 9.1, "5 eV": 7.4}, "colour_CIELAB": {"L*": 75, "a*": -4, "b*": 7, "C*": 8}, "sunlight_absorbed_by_an_opaque_piece_percent": 48, "daylight_through_a_10_nm_film_percent": 32, "width_of_hyperbolic_range_eV": 0.0, "absorption_of_a_small_sphere_in_water_um2_per_um3": {"400 to 700 nm": 20, "700 to 1350 nm": 8.6}, "mean_interband_ε2_from_800_to_2500_nm": 19}, "ground_state": {"method": "r²SCAN", "program": "dft", "energy_above_hull_meV_per_atom": 106, "magnetic_order": "none"}, "notes_on_the_results": {"notes": ["The free electrons' plasma energy is 4.46 eV (4.1 across c and 5.1 along c). The plasmon is given for light polarised along c, where the crystal conducts best. That polarisation's ε₁ first rises through zero at 1.73 eV, but with an ε₂ of 10 that is too damped to count as a plasmon. The lowest zero that is sharp, or has little loss, is the plasmon at 14.28 eV.", "For light polarised along c, the ε₂ of the transitions between bands is already over 1 at 0.3 eV, the lowest energy that is looked at, so no onset is given. A clear window, in which it stays under 1 just above the plasmon, is looked for only where the plasmon lies under 5 eV.", "The absorption of a small sphere of it in water has no strong, clear peak between 0.5 and 5 eV, but rises to 62 μm² per μm³ by 5 eV. The sphere's plasmon needs ε₁ near −3.5 and a small ε₂.", "From 2.09 eV to 3.24 eV, ε₁ is negative for one polarisation and positive for another, and that is the widest of several such stretches. But to count as hyperbolic it has to be larger in size than ε₂ in both, and no such range is 0.05 eV wide. Within that stretch it comes nearest at 2.92 eV, where ε is 2.4 + 9.7i across c and −2.2 + 7.8i along c."]}, "run_times": {"this_property": ["r²SCAN single point with independent-particle optics (5 atoms, 768 k-points, 384-point k-mesh for the optics, 73 bands, k·p interpolation between the k-points): 38 s on 4 vCPUs (Intel Xeon)."]}}